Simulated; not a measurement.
{"formula": "HfFeIr", "space_group": "Imma", "property": "Mössbauer parameters", "of": {"nucleus": "193Ir"}, "method": {"name": "r²SCAN", "program": "dft", "known_error": "These runs use the DFT code's usual PAW data, as the ground state did."}, "notes": ["The hyperfine field rests on the calculated magnetic order, leaves out its orbital and dipolar parts, which can be as large, and isn't given as a value. It has hardly been tested at this nucleus, and may be several times off.", "Spin–orbit coupling is left out, which can move the gradients at and beside Hf and Ir. In our tests it moved some heavy elements' by next to nothing, and Bi's in Bi₂Se₃ by over half.", "The gradients are those of the magnetic state, whose order, uneven filling of the orbitals or slight distortion can give a site a gradient or an asymmetry that the structure's symmetry forbids.", "The remaining notes are on the crystal's structure and ground state.", "r²SCAN puts the magnetic metals Cr, Fe and Co too low in energy beside many of their compounds, so one that has been made can seem unstable, most of all where that element is among its competing phases.", "r²SCAN can give a metal moments that are too large, or that the real one lacks, and can choose the wrong order."], "structure": {"cell": {"a": 4.881, "b": 5.397, "c": 7.119}, "sites": [["Hf", "4e", 0, 0.25, 0.6199], ["Fe", "4c", 0.25, 0.25, 0.25], ["Ir", "4a", 0, 0, 0]], "relaxed_in": "r²SCAN", "starting_structure": "a calculated one from the Alexandria database"}, "values": {"sites": {"Ir": {"isomer_shift_mm_per_s": 1.29, "quadrupole_splitting_mm_per_s": -3.18, "Vzz_1e21_V_per_m2": -20.6, "asymmetry": 0.03, "Vzz_axis": "at 45° to its shortest bond (to Fe)", "contact_hyperfine_field_T": null}}}, "ground_state": {"method": "r²SCAN", "program": "dft", "energy_above_hull_meV_per_atom": 51, "magnetic_order": "ferromagnetic"}, "notes_on_the_results": {"notes": ["The parameters are for atoms at rest. Velocities are for the γ ray of 73 keV. The splitting has the sign of eQVzz, for the ground level's tabulated quadrupole moment Q of +751 mb (Stone, IAEA, INDC(NDS)-0833, 2021).", "At Ir the calculation gives a contact hyperfine field of −41.2 T, counted as positive along the crystal's net spin moment.", "By Löwdin's projections in the DFT code, Ir's d orbitals hold 7.97 electrons, and dxy + dx²−y² − (dxz + dyz)/2 − dz² is +0.05, with z along the axis of Vzz. These counts move charge from anions to cations, so they compare only between sites with like neighbours, and to about 0.03 electron. A positive imbalance makes Vzz more positive, but uneven p orbitals, which aren't counted, often outweigh it.", "The isomer shift is against Ir metal, from the density at the nucleus by a straight line that is fitted to the measured shifts of 7 sites. So few sites make the known error itself unsure, and five of them are complex ions, which we calculated in salts of our own choice."]}, "run_times": {"this_property": ["r²SCAN single point with electric field gradients (6 atoms, 4,320 k-points, spin-polarised): 3.5 min on 16 vCPUs (Intel Xeon).", "r²SCAN single point with electric field gradients on a coarser k-mesh as a check (6 atoms, 2,025 k-points, spin-polarised): 97 s on 16 vCPUs (Intel Xeon).", "r²SCAN single point (6 atoms, 1,024 k-points, spin-polarised): 29 s on 16 vCPUs (AMD EPYC).", "Together these used 90 vCPU-minutes."]}}